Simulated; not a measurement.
{"material": "Zn₀.₃₁₂₅Cd₀.₆₈₇₅S/In₀.₃₁₂₅Ga₀.₆₈₇₅As on Zn₀.₃₁₂₅Cd₀.₆₈₇₅S(110)", "family": "junctions between semiconductors of different families", "design": {"substrate": "Zn0.3125Cd0.6875S", "face": "110", "first": "Zn0.3125Cd0.6875S", "second": "In0.3125Ga0.6875As"}, "method": "VASP, version 6.6.1. Each layer is strained to the substrate's lattice and relaxed in r²SCAN+rVV10, an alloy as one quasirandom cell of 32 atoms. Its band edges are HSE06's, plus the shift that spin–orbit coupling gives the valence edge at Γ in r²SCAN. An alloy's conduction edge is the centre of its lowest valley, by our own unfolding of the cell's states. A cubic alloy's valence edge comes from the centre of its cell's three top levels, which our own code splits again by the standard three-band formula, with the parent crystals' calculated splitting under that strain and the cell's own strength of spin–orbit coupling. A superlattice of the two, of 24 to 128 atoms and relaxed in r²SCAN, lines them up by the electrostatic potential at its inner atoms. Our own optimiser moves the atoms, and a step whose electrons don't converge is discarded and repeated with another algorithm.", "check_against_measurements": {"summary": "Against 14 measured junctions between families, the barrier for holes missed by 0.38 eV on average and by up to 0.75. Ten have germanium or its tin alloy as one side, six of them from one laboratory, and all ten steps came out too large in size. Only two join a III–V to a II–VI, and both came out about 0.2 eV too small. The other two, with silicon and copper chloride, came out 0.6 eV too small, and silicon-rich layers were left out of these rules after that was seen. Ten were measured on (001), where the offset depends on the interface's make-up, and all were calculated on (110). Barriers for electrons missed by 0.34 on average, their changes were no better than predicting none, and the gaps weren't scored.", "properties": {"barrier for holes": {"bar": "missed, with values 0.38 eV off on average against a bar of 0.34, though its error in a change is 0.17 where predicting no change has 0.49", "least_change_taken_as_resolved": "0.65 eV"}}, "failed": {"barrier for electrons": "an error in a change of 0.34 eV, against a bar of 0.17 and 0.33 for predicting no change"}}, "no_result": "The superlattice's relaxation did not settle.", "run_times": ["r²SCAN+rVV10 relaxation of a strained layer in VASP, 2 runs (32 atoms): 2,357 to 2,669 s each on 16 vCPUs (AMD EPYC).", "r²SCAN and HSE06 levels of a strained layer in VASP, 2 runs (32 atoms): 1,797 to 1,979 s each on 16 vCPUs (AMD EPYC).", "r²SCAN levels of a strained layer, without and with spin–orbit coupling, in VASP, 2 runs (32 atoms): 461 to 729 s each on 16 vCPUs (AMD EPYC).", "r²SCAN relaxation of the superlattice in VASP (128 atoms): 5,639 s on 60 vCPUs (AMD EPYC)."]}